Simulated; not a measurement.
{"formula": "MgInCrO4", "space_group": "P4_122", "property": "lattice thermal conductivity", "of": {"temperature_K": 600}, "method": {"name": "the phonons' Boltzmann equation with three-phonon, four-phonon and isotope scattering but none by spins, and wave-like tunnelling between branches, on forces from r²SCAN+U", "program": "The DFT code, phono3py 4.13 and FourPhonon 1.3, with our own scripts for the force constants", "known_error": "In our test of r²SCAN near 300 K on 44 crystals that are bonded in three dimensions, it lay typically 13% above single crystals' measured values and 50% above polycrystals', and one in ten was off by a factor of 2. None of those was a metal or a magnet, or held hydrogen."}, "notes": ["The conductivity is a mean over directions, for the perfect lattice as it is at 0 K, whether or not that survives to this temperature.", "The force constants were fitted to the forces in 26 randomly displaced supercells, with Born charges found by perturbation theory with PBEsol+U, on the crystal as relaxed in that, with a U of 2.8 eV on Cr.", "The forces are those of the antiferromagnetic state that was calculated, at 0 K. Heat that the spins carry is left out, and so is their scattering of phonons. That scattering would lower the lattice's part, above all where the spins are disordered. In our test at 300 K, MnF₂, MnO and MnTe, and NiO and Fe₂O₃ with a U, came out at 0.7 to 1.4 times their measured conductivities, but Cr₂O₃ at 3.4 times.", "The strongest bonds set the cubic forces' share, which says little of a loosely held atom.", "The carriers' medians are weighted by the heat that each mode carries, and that of the free path needn't be the product of the other two. These medians follow whichever modes still carry the heat, so more scattering can raise them.", "Branches are counted from the lowest at each wavevector.", "The phonons' mesh has 245 wavevectors, and a listed mode's share of the heat is that of all its equivalent wavevectors together. The modes nearest Γ also stand for the longer waves that the mesh misses, so their shares, and those of the lowest frequencies, depend on the mesh.", "Tunnelling between branches is in the conductivity, and is left out of the shares of the heat and of the medians.", "The crystal is taken as perfectly ordered, and any mixing of its elements on one kind of site, as in a solid solution, would usually lower the conductivity, and greatly if their masses differ widely.", "An element's sites are numbered in the order in which the structure lists them.", "The heat capacity and the diffusivity too are the vibrations' alone.", "Wavevectors q are in the reciprocal axes of the conventional cell.", "The remaining notes are on the crystal's structure and ground state.", "In our tests on oxides, the gap in r²SCAN with a U missed measured ones by 0.5 eV on average, and was about as often too wide as too narrow.", "r²SCAN+U can choose the wrong magnetic order, or give one to a crystal that really has none."], "values": {"conductivity_W_per_m_K": 11, "conductivity_by_axis_W_per_m_K": {"a": 11, "b": 11, "c": 12}, "isotopically_pure_conductivity_W_per_m_K": 11, "conductivity_in_100_nm_grains_W_per_m_K": 6.5, "conductivity_by_axis_within_one_100_nm_grain_W_per_m_K": {"a": 6.3, "b": 6.3, "c": 7.0}, "frequency_below_which_heat_is_carried_in_100_nm_grains_cm-1": {"50%": 91, "90%": 254}, "percent_of_heat_by_the_lowest_three_branches_in_100_nm_grains": 59, "lattice_thermal_diffusivity_mm2_per_s": 3.3, "isochoric_heat_capacity_MJ_per_m3_K": 3.37, "heat_carriers": {"median_free_path_nm": 60, "median_speed_km_per_s": 3.6, "median_lifetime_ps": 14, "percent_of_heat_capacity_that_carries_half_the_heat": 0.56}, "frequency_below_which_heat_is_carried_cm-1": {"50%": 71, "90%": 218}, "percent_of_heat_by_frequency_cm-1": {"0 to 50": 30, "50 to 100": 45, "100 to 150": 12, "150 to 200": 3, "200 to 250": 5, "250 to 300": 4, "over 300": 2}, "percent_of_heat_by_branch": {"1": 20, "2": 36, "3": 19, "4": 5, "5": 2, "6": 1, "7 to 84": 17}, "modes_that_carry_the_most_heat": [{"branch": 2, "at": "q = (1/7, 0, 0)", "equivalent_wavevectors": 4, "frequency_cm-1": 33, "speed_km_per_s": 4.2, "lifetime_ps": 130, "percent_of_heat": 8.6}, {"branch": 3, "at": "q = (1/7, 0, 0)", "equivalent_wavevectors": 4, "frequency_cm-1": 56, "speed_km_per_s": 7.0, "lifetime_ps": 26, "percent_of_heat": 4.8}, {"branch": 3, "at": "q = (1/7, 0, 1/5)", "equivalent_wavevectors": 8, "frequency_cm-1": 81, "speed_km_per_s": 6.9, "lifetime_ps": 14, "percent_of_heat": 4.4}, {"branch": 1, "at": "q = (0, 0, 1/5)", "equivalent_wavevectors": 2, "frequency_cm-1": 32, "speed_km_per_s": 4.1, "lifetime_ps": 110, "percent_of_heat": 3.7}, {"branch": 2, "at": "q = (0, 0, 1/5)", "equivalent_wavevectors": 2, "frequency_cm-1": 33, "speed_km_per_s": 4.1, "lifetime_ps": 110, "percent_of_heat": 3.6}, {"branch": 2, "at": "q = (1/7, 1/7, 1/5)", "equivalent_wavevectors": 8, "frequency_cm-1": 56, "speed_km_per_s": 4.0, "lifetime_ps": 36, "percent_of_heat": 3.3}, {"branch": 2, "at": "q = (1/7, 0, 1/5)", "equivalent_wavevectors": 8, "frequency_cm-1": 38, "speed_km_per_s": 3.6, "lifetime_ps": 33, "percent_of_heat": 2.9}, {"branch": 2, "at": "q = (1/7, 1/7, 0)", "equivalent_wavevectors": 4, "frequency_cm-1": 46, "speed_km_per_s": 4.0, "lifetime_ps": 52, "percent_of_heat": 2.8}], "heat_capacity_weighted_anharmonic_linewidth_percent_of_frequency": 1.9, "cubic_forces_at_classical_thermal_displacements_percent_of_harmonic": 22, "four_phonon_percent_of_heat_carrying_phonons_scattering": 6, "tunnelling_percent_of_conductivity": 7}, "structure": {"cell": {"a": 6.083, "c": 8.568}, "sites": [["Mg", "4a", 0, 0.2488, 0], ["In", "4c", 0.2505, 0.2505, 0.375], ["Cr", "4b", 0.5, 0.2495, 0], ["O", "8d", 0.0292, 0.259, 0.7579], ["O", "8d", 0.2583, 0.4753, 0.983]], "relaxed_in": "r²SCAN+U (U = 1 eV on Cr)", "starting_structure": "a calculated one from the Open Quantum Materials Database"}, "ground_state": {"method": "r²SCAN+U", "program": "dft", "energy_above_hull_meV_per_atom": 24, "magnetic_order": "antiferromagnetic"}, "notes_on_the_results": {"notes": ["The conductivity would be 6% higher without four-phonon scattering, and unchanged in the relaxation-time approximation.", "Our own correction for the longest sound waves, which phono3py's mesh samples poorly, gives 16% of the conductivity.", "The grains' walls are taken to scatter every phonon. The conductivity in grains includes 0.76 W/(m K) of tunnelling, which was calculated again with the walls' scattering added to the modes' widths. The values by axis within one grain include tunnelling.", "Tunnelling isn't calculated again for the mean values without four-phonon scattering and with one isotope of each element, but is held at 0.76 W/(m K).", "By the fitted force constants, the lowest optical mode at Γ is 116 cm⁻¹, moving the atoms mostly perpendicular to c, with 72% of its kinetic energy on In, 12% on O and 11% on Cr; and the lowest mode of the waves that double the cell, at X, is 73 cm⁻¹, moving the atoms mostly perpendicular to c, with 55% of its kinetic energy on In, 21% on Cr and 20% on O (11% on O2). A mode can be low because its atoms are heavy, so these shares needn't show which atom is held most loosely.", "A separate calculation of its harmonic spectrum, by frozen waves, found no imaginary mode at its own wavevectors."]}, "run_times": {"this_property": ["Drawing of randomly displaced supercells: 4 s on 4 vCPUs (AMD EPYC).", "r²SCAN+U single point, 30 runs (spin-polarised): from 31 s (224 atoms, 1 k-point) to 3.6 min (280 atoms, 4 k-points) on 16 vCPUs (AMD EPYC), summing to 33 min.", "PBEsol+U single point, 2 runs (56 atoms, spin-polarised): 15 s (3×3×3 k-mesh) and 27 s (54 k-points) on 16 vCPUs (AMD EPYC).", "PBEsol+U relaxation (56 atoms, 3×3×3 k-mesh, spin-polarised, 5 steps): 20 s on 16 vCPUs (AMD EPYC).", "PBEsol+U single point with band energies, 2 runs (56 atoms, 54 k-points, spin-polarised): 67 s (bands at 24 k-points) and 85 s (bands at 53 k-points) on 16 vCPUs (AMD EPYC).", "PBEsol+U DFPT permittivity and Born charges with their ground state (56 atoms, 36 k-points, further k-points of its own for the field's response, spin-polarised): 2.8 min on 16 vCPUs (AMD EPYC).", "phono3py and FourPhonon, phonon Boltzmann transport with three-phonon scattering and randomly sampled four-phonon processes, after a fit of force constants to given forces (28 atoms, 245 three-phonon q-points): 4.8 min on 16 vCPUs (AMD EPYC).", "Together these used 12 vCPU-hours."]}}